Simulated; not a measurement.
{"material": "amorphous Si₀.₇Ti₀.₃O₂ on GaN", "family": "amorphous insulators on GaN and silicon carbide", "design": {"channel": "GaN", "host": "Si", "guest": "Ti", "share": 0.3, "nitrogen": 0}, "what": "one periodic stack of amorphous Si₀.₇Ti₀.₃O₂ and GaN(0001), with two interfaces", "formula": "Ga120Ti12H18N120O89Si28", "method": "Quenched from the melt with the learned potential PET-MAD, and partly relaxed in r²SCAN with the channel's inner planes held. The barriers use this stack's line-up, HSE06 edges for the channel, and dielectric-dependent PBE0 edges for the vibrating glass. The channel is two mirrored halves, whose backs are capped with hydrogen and face each other across a gap.", "check_against_measurements": {"summary": "Barriers for holes were compared with 18 photoemission values from three groups, mostly of simple oxides on GaN. A change of insulator within one group's values was 0.63 eV off, against 1.03 eV for predicting no change, but among the metal oxides alone it was hardly better than predicting no change. Barriers for electrons failed the same check (1.6 eV off, no better than no change), and oxynitrides, the interface's own dipole and the other properties are unchecked.", "properties": {"barrier for holes": {"bar": "missed, with an error in a change of 0.63 eV, where 0.5 was allowed and predicting no change gives 1.03", "least_change_taken_as_resolved": "0.65 eV"}}, "failed": {"barrier for electrons": "an error in a change of 1.63 eV, against a bar of 0.50 and 1.60 for predicting no change"}}, "known_limit": "Against 12 measured cases on GaN and SiC, ten of this method's conduction edges were within about 0.8 eV, as often high as low. MgO's was about 3 eV too low, and that of an oxide of Al and Ti 1.5 eV too high. So a change in the barrier for electrons between insulators was no better than predicting none.", "caveats": ["By our own rule, a cell is partly crystallised if its cations' strongest Bragg peak is over half a perfect crystal's. Glassy ones have 0.15 to 0.4 of it, and some lie between.", "The hybrid's gaps of these glasses can miss those of real films by about 2 eV either way. Silica's is 9.9 eV against a measured 8.9 (Afanas'ev and Stesmans, 2000), and MgO's barriers on GaN are 2.3 eV for holes and 0.1 for electrons, against a measured 1.2 and 2.8 (Supardan and colleagues, 2019)."], "against_photoemission": "This very pair wasn't compared. In the check's SiO₂ on GaN, the barrier for holes is within 0.1 eV of the median of 2 series of measurements (whose values span 1.2 eV). This design may miss by another amount.", "quench_ps": 13.8, "partly_crystallised": false, "strongest_bragg_peak_of_the_cations": 0.278, "barriers_ev": {"electrons": 1.431, "holes": 2.627}, "r2scan_gap_at_one_k_point_ev": 2.338, "largest_force_left_ev_angstrom": 0.118, "structure_from_learned_potential": {"lattice_angstrom": [[9.567, 5.524, 0.0], [-9.567, 5.524, 0.0], [0.0, 0.0, 47.737]], "sites_fractional": [["Ga", 0.9998, 0.5021, 0.5857], ["Ga", 0.1672, 0.8357, 0.5854], ["Ga", 0.9994, 0.0028, 0.5892], ["Ga", 0.1596, 0.3287, 0.5837], ["Ga", 0.3306, 0.6664, 0.591], ["Ga", 0.3273, 0.1614, 0.5862], ["Ga", 0.4913, 0.4924, 0.5883], ["Ga", 0.6692, 0.8408, 0.59], ["Ga", 0.5003, 0.0092, 0.5888], ["Ga", 0.6682, 0.3355, 0.5869], ["Ga", 0.8334, 0.6672, 0.5886], ["Ga", 0.8331, 0.1757, 0.5886], ["N", 0.171, 0.6698, 0.5738], ["N", 0.3331, 0.9998, 0.5731], ["N", 0.1626, 0.1621, 0.5723], ["N", 0.3309, 0.501, 0.575], ["N", 0.4987, 0.8367, 0.5773], ["N", 0.4962, 0.3301, 0.5743], ["N", 0.6618, 0.6653, 0.5772], ["N", 0.8344, 0.0073, 0.5752], ["N", 0.6659, 0.1697, 0.5736], ["N", 0.833, 0.503, 0.5733], ["N", 0.9972, 0.8349, 0.5743], ["N", 0.9976, 0.3367, 0.5728], ["Ga", 0.1682, 0.6671, 0.5333], ["Ga", 0.334, 0.0002, 0.5329], ["Ga", 0.1657, 0.1648, 0.5325], ["Ga", 0.3336, 0.5012, 0.5337], ["Ga", 0.4996, 0.8339, 0.535], ["Ga", 0.4995, 0.3328, 0.5334], ["Ga", 0.6662, 0.6667, 0.5345], ["Ga", 0.8341, 0.0016, 0.5342], ["Ga", 0.6667, 0.1669, 0.5333], ["Ga", 0.8333, 0.5007, 0.5331], ["Ga", 0.9994, 0.8339, 0.5335], ["Ga", 0.9986, 0.3332, 0.5326], ["N", 0.0, 0.5, 0.5199], ["N", 0.1667, 0.8333, 0.5199], ["N", 0.0, 0.0, 0.5199], ["N", 0.1667, 0.3333, 0.5199], ["N", 0.3333, 0.6667, 0.5199], ["N", 0.3333, 0.1667, 0.5199], ["N", 0.5, 0.5, 0.5199], ["N", 0.6667, 0.8333, 0.5199], ["N", 0.5, 0.0, 0.5199], ["N", 0.6667, 0.3333, 0.5199], ["N", 0.8333, 0.6667, 0.5199], ["N", 0.8333, 0.1667, 0.5199], ["Ga", 0.0, 0.5, 0.4789], ["Ga", 0.1667, 0.8333, 0.4789], ["Ga", 0.0, 0.0, 0.4789], ["Ga", 0.1667, 0.3333, 0.4789], ["Ga", 0.3333, 0.6667, 0.4789], ["Ga", 0.3333, 0.1667, 0.4789], ["Ga", 0.5, 0.5, 0.4789], ["Ga", 0.6667, 0.8333, 0.4789], ["Ga", 0.5, 0.0, 0.4789], ["Ga", 0.6667, 0.3333, 0.4789], ["Ga", 0.8333, 0.6667, 0.4789], ["Ga", 0.8333, 0.1667, 0.4789], ["N", 0.1667, 0.6667, 0.4655], ["N", 0.3333, 1.0, 0.4655], ["N", 0.1667, 0.1667, 0.4655], ["N", 0.3333, 0.5, 0.4655], ["N", 0.5, 0.8333, 0.4655], ["N", 0.5, 0.3333, 0.4655], ["N", 0.6667, 0.6667, 0.4655], ["N", 0.8333, 1.0, 0.4655], ["N", 0.6667, 0.1667, 0.4655], ["N", 0.8333, 0.5, 0.4655], ["N", 0.0, 0.8333, 0.4655], ["N", 1.0, 0.3333, 0.4655], ["Ga", 0.1667, 0.6667, 0.4245], ["Ga", 0.3333, 1.0, 0.4245], ["Ga", 0.1667, 0.1667, 0.4245], ["Ga", 0.3333, 0.5, 0.4245], ["Ga", 0.5, 0.8333, 0.4245], ["Ga", 0.5, 0.3333, 0.4245], ["Ga", 0.6667, 0.6667, 0.4245], ["Ga", 0.8333, 1.0, 0.4245], ["Ga", 0.6667, 0.1667, 0.4245], ["Ga", 0.8333, 0.5, 0.4245], ["Ga", 0.0, 0.8333, 0.4245], ["Ga", 1.0, 0.3333, 0.4245], ["N", 0.0, 0.5, 0.4111], ["N", 0.1667, 0.8333, 0.4111], ["N", 0.0, 0.0, 0.4111], ["N", 0.1667, 0.3333, 0.4111], ["N", 0.3333, 0.6667, 0.4111], ["N", 0.3333, 0.1667, 0.4111], ["N", 0.5, 0.5, 0.4111], ["N", 0.6667, 0.8333, 0.4111], ["N", 0.5, 0.0, 0.4111], ["N", 0.6667, 0.3333, 0.4111], ["N", 0.8333, 0.6667, 0.4111], ["N", 0.8333, 0.1667, 0.4111], ["Ga", 0.0, 0.5, 0.3701], ["Ga", 0.1667, 0.8333, 0.3701], ["Ga", 0.0, 0.0, 0.3701], ["Ga", 0.1667, 0.3333, 0.3701], ["Ga", 0.3333, 0.6667, 0.3701], ["Ga", 0.3333, 0.1667, 0.3701], ["Ga", 0.5, 0.5, 0.3701], ["Ga", 0.6667, 0.8333, 0.3701], ["Ga", 0.5, 0.0, 0.3701], ["Ga", 0.6667, 0.3333, 0.3701], ["Ga", 0.8333, 0.6667, 0.3701], ["Ga", 0.8333, 0.1667, 0.3701], ["N", 0.1667, 0.6667, 0.3567], ["N", 0.3333, 1.0, 0.3567], ["N", 0.1667, 0.1667, 0.3567], ["N", 0.3333, 0.5, 0.3567], ["N", 0.5, 0.8333, 0.3567], ["N", 0.5, 0.3333, 0.3567], ["N", 0.6667, 0.6667, 0.3567], ["N", 0.8333, 1.0, 0.3567], ["N", 0.6667, 0.1667, 0.3567], ["N", 0.8333, 0.5, 0.3567], ["N", 0.0, 0.8333, 0.3567], ["N", 1.0, 0.3333, 0.3567], ["H", 0.3333, 1.0, 0.3354], ["H", 0.1667, 0.1667, 0.3354], ["H", 0.3333, 0.5, 0.3354], ["H", 0.5, 0.8333, 0.3354], ["H", 0.6667, 0.6667, 0.3354], ["H", 0.6667, 0.1667, 0.3354], ["H", 0.8333, 0.5, 0.3354], ["H", 0.0, 0.8333, 0.3354], ["H", 1.0, 0.3333, 0.3354], ["Ga", 0.0, 0.4979, 0.0033], ["Ga", 0.1666, 0.8335, 0.9991], ["Ga", 0.0008, 0.0052, 0.002], ["Ga", 0.1656, 0.332, 0.0001], ["Ga", 0.3295, 0.6602, 0.9997], ["Ga", 0.3384, 0.1625, 0.9975], ["Ga", 0.501, 0.5027, 0.9994], ["Ga", 0.6794, 0.8324, 0.9989], ["Ga", 0.5121, 0.9955, 0.0011], ["Ga", 0.6694, 0.332, 0.0006], ["Ga", 0.8284, 0.6604, 0.0018], ["Ga", 0.8301, 0.1632, 0.9979], ["N", 0.1661, 0.6689, 0.0135], ["N", 0.3393, 0.9957, 0.0121], ["N", 0.1742, 0.1687, 0.0128], ["N", 0.3321, 0.496, 0.0134], ["N", 0.5011, 0.8208, 0.0129], ["N", 0.5003, 0.3326, 0.0115], ["N", 0.6657, 0.6617, 0.015], ["N", 0.8343, 0.0026, 0.0142], ["N", 0.6702, 0.1686, 0.0143], ["N", 0.8342, 0.4986, 0.0152], ["N", 0.9996, 0.8333, 0.0128], ["N", 0.9992, 0.3308, 0.014], ["Ga", 0.1672, 0.6677, 0.0545], ["Ga", 0.3344, 0.9997, 0.0537], ["Ga", 0.1687, 0.1678, 0.0541], ["Ga", 0.3335, 0.4996, 0.0541], ["Ga", 0.5002, 0.8308, 0.0539], ["Ga", 0.4999, 0.3335, 0.0534], ["Ga", 0.6663, 0.6663, 0.0549], ["Ga", 0.8326, 0.0004, 0.0545], ["Ga", 0.668, 0.1673, 0.0546], ["Ga", 0.8331, 0.4996, 0.0553], ["Ga", 0.0, 0.8331, 0.0542], ["Ga", 0.9994, 0.3318, 0.0545], ["N", 0.0, 0.5, 0.0678], ["N", 0.1667, 0.8333, 0.0678], ["N", 0.0, 0.0, 0.0678], ["N", 0.1667, 0.3333, 0.0678], ["N", 0.3333, 0.6667, 0.0678], ["N", 0.3333, 0.1667, 0.0678], ["N", 0.5, 0.5, 0.0678], ["N", 0.6667, 0.8333, 0.0678], ["N", 0.5, 0.0, 0.0678], ["N", 0.6667, 0.3333, 0.0678], ["N", 0.8333, 0.6667, 0.0678], ["N", 0.8333, 0.1667, 0.0678], ["Ga", 0.0, 0.5, 0.1088], ["Ga", 0.1667, 0.8333, 0.1088], ["Ga", 0.0, 0.0, 0.1088], ["Ga", 0.1667, 0.3333, 0.1088], ["Ga", 0.3333, 0.6667, 0.1088], ["Ga", 0.3333, 0.1667, 0.1088], ["Ga", 0.5, 0.5, 0.1088], ["Ga", 0.6667, 0.8333, 0.1088], ["Ga", 0.5, 0.0, 0.1088], ["Ga", 0.6667, 0.3333, 0.1088], ["Ga", 0.8333, 0.6667, 0.1088], ["Ga", 0.8333, 0.1667, 0.1088], ["N", 0.1667, 0.6667, 0.1222], ["N", 0.3333, 1.0, 0.1222], ["N", 0.1667, 0.1667, 0.1222], ["N", 0.3333, 0.5, 0.1222], ["N", 0.5, 0.8333, 0.1222], ["N", 0.5, 0.3333, 0.1222], ["N", 0.6667, 0.6667, 0.1222], ["N", 0.8333, 1.0, 0.1222], ["N", 0.6667, 0.1667, 0.1222], ["N", 0.8333, 0.5, 0.1222], ["N", 0.0, 0.8333, 0.1222], ["N", 1.0, 0.3333, 0.1222], ["Ga", 0.1667, 0.6667, 0.1632], ["Ga", 0.3333, 1.0, 0.1632], ["Ga", 0.1667, 0.1667, 0.1632], ["Ga", 0.3333, 0.5, 0.1632], ["Ga", 0.5, 0.8333, 0.1632], ["Ga", 0.5, 0.3333, 0.1632], ["Ga", 0.6667, 0.6667, 0.1632], ["Ga", 0.8333, 1.0, 0.1632], ["Ga", 0.6667, 0.1667, 0.1632], ["Ga", 0.8333, 0.5, 0.1632], ["Ga", 0.0, 0.8333, 0.1632], ["Ga", 1.0, 0.3333, 0.1632], ["N", 0.0, 0.5, 0.1766], ["N", 0.1667, 0.8333, 0.1766], ["N", 0.0, 0.0, 0.1766], ["N", 0.1667, 0.3333, 0.1766], ["N", 0.3333, 0.6667, 0.1766], ["N", 0.3333, 0.1667, 0.1766], ["N", 0.5, 0.5, 0.1766], ["N", 0.6667, 0.8333, 0.1766], ["N", 0.5, 0.0, 0.1766], ["N", 0.6667, 0.3333, 0.1766], ["N", 0.8333, 0.6667, 0.1766], ["N", 0.8333, 0.1667, 0.1766], ["Ga", 0.0, 0.5, 0.2176], ["Ga", 0.1667, 0.8333, 0.2176], ["Ga", 0.0, 0.0, 0.2176], ["Ga", 0.1667, 0.3333, 0.2176], ["Ga", 0.3333, 0.6667, 0.2176], ["Ga", 0.3333, 0.1667, 0.2176], ["Ga", 0.5, 0.5, 0.2176], ["Ga", 0.6667, 0.8333, 0.2176], ["Ga", 0.5, 0.0, 0.2176], ["Ga", 0.6667, 0.3333, 0.2176], ["Ga", 0.8333, 0.6667, 0.2176], ["Ga", 0.8333, 0.1667, 0.2176], ["N", 0.1667, 0.6667, 0.231], ["N", 0.3333, 1.0, 0.231], ["N", 0.1667, 0.1667, 0.231], ["N", 0.3333, 0.5, 0.231], ["N", 0.5, 0.8333, 0.231], ["N", 0.5, 0.3333, 0.231], ["N", 0.6667, 0.6667, 0.231], ["N", 0.8333, 1.0, 0.231], ["N", 0.6667, 0.1667, 0.231], ["N", 0.8333, 0.5, 0.231], ["N", 0.0, 0.8333, 0.231], ["N", 1.0, 0.3333, 0.231], ["H", 0.3333, 1.0, 0.2524], ["H", 0.1667, 0.1667, 0.2524], ["H", 0.3333, 0.5, 0.2524], ["H", 0.5, 0.8333, 0.2524], ["H", 0.6667, 0.6667, 0.2524], ["H", 0.6667, 0.1667, 0.2524], ["H", 0.8333, 0.5, 0.2524], ["H", 0.0, 0.8333, 0.2524], ["H", 1.0, 0.3333, 0.2524], ["O", 0.3324, 0.1181, 0.7715], ["O", 0.3973, 0.9092, 0.9437], ["O", 0.3519, 0.134, 0.9595], ["Ti", 0.2486, 0.2887, 0.6435], ["Ti", 0.9996, 0.1393, 0.9392], ["Si", 0.5471, 0.6376, 0.9345], ["Si", 0.7694, 0.0872, 0.8973], ["O", 0.8697, 0.6282, 0.9629], ["O", 0.8948, 0.7504, 0.7207], ["O", 0.6489, 0.5829, 0.6781], ["Ti", 0.923, 0.773, 0.7575], ["Si", 0.5768, 0.3013, 0.8431], ["O", 0.0614, 0.9477, 0.7643], ["Si", 0.1875, 0.2177, 0.8819], ["O", 0.5691, 0.6457, 0.7265], ["O", 0.4476, 0.435, 0.628], ["O", 0.6689, 0.6262, 0.8254], ["Si", 0.5111, 0.122, 0.6559], ["Si", 0.5195, 0.5108, 0.8114], ["O", 0.4727, 0.1947, 0.7244], ["O", 0.1326, 0.2082, 0.7766], ["O", 0.2589, 0.5256, 0.8676], ["O", 0.0938, 0.4646, 0.7667], ["O", 0.8635, 0.0312, 0.9125], ["O", 0.2405, 0.9025, 0.8439], ["Ti", 0.3509, 0.2207, 0.7024], ["O", 0.5265, 0.5524, 0.9626], ["O", 0.8668, 0.2552, 0.9006], ["O", 0.1222, 0.473, 0.9164], ["O", 0.5028, 0.7654, 0.7666], ["O", 0.5075, 0.2686, 0.6657], ["O", 0.997, 0.4835, 0.9617], ["Si", 0.005, 0.5041, 0.6866], ["O", 0.6579, 0.1477, 0.6688], ["Si", 0.186, 0.1107, 0.7613], ["Si", 0.8184, 0.2094, 0.6566], ["O", 0.0354, 0.0254, 0.9625], ["O", 0.8558, 0.6431, 0.8779], ["O", 0.9474, 0.4705, 0.8668], ["O", 0.9822, 0.9808, 0.6283], ["O", 0.7254, 0.0536, 0.8645], ["O", 0.2355, 0.4209, 0.6634], ["Si", 0.6219, 0.9654, 0.8392], ["Si", 0.8487, 0.4794, 0.9496], ["O", 0.6097, 0.2091, 0.7722], ["Si", 0.3931, 0.8253, 0.7655], ["O", 0.9498, 0.8381, 0.9154], ["O", 0.3916, 0.5367, 0.8205], ["O", 0.2726, 0.6232, 0.9628], ["Si", 0.5539, 0.9311, 0.9411], ["Ti", 0.0297, 0.3826, 0.8845], ["Si", 0.1471, 0.4853, 0.9495], ["O", 0.6521, 0.8439, 0.8294], ["O", 0.0206, 0.5444, 0.6229], ["O", 0.1678, 0.8457, 0.6246], ["O", 0.8235, 0.8569, 0.6734], ["O", 0.6234, 0.9994, 0.971], ["O", 0.7543, 0.7611, 0.7668], ["O", 0.8665, 0.0951, 0.6612], ["O", 0.8243, 0.2396, 0.6236], ["Ti", 0.5932, 0.4387, 0.6484], ["Ti", 0.8671, 0.731, 0.6842], ["O", 0.8913, 0.1707, 0.962], ["O", 0.6836, 0.6591, 0.9167], ["Si", 0.8159, 0.7418, 0.8956], ["O", 0.9115, 0.5741, 0.6755], ["O", 0.8619, 0.6776, 0.6276], ["O", 0.7873, 0.8213, 0.8703], ["Ti", 0.048, 0.313, 0.787], ["O", 0.12, 0.3927, 0.8204], ["Si", 0.6629, 0.7308, 0.8484], ["Ti", 0.198, 0.9922, 0.6514], ["Ti", 0.0148, 0.6786, 0.6412], ["Si", 0.4652, 0.1224, 0.7545], ["O", 0.7028, 0.8786, 0.6272], ["O", 0.6804, 0.4006, 0.6234], ["O", 0.5592, 0.7887, 0.9387], ["O", 0.407, 0.5489, 0.9155], ["O", 0.4592, 0.8847, 0.8486], ["O", 0.1517, 0.3477, 0.9608], ["Si", 0.0875, 0.5909, 0.7504], ["Ti", 0.2893, 0.9854, 0.9374], ["O", 0.6376, 0.0499, 0.8109], ["O", 0.3566, 0.0161, 0.6702], ["O", 0.209, 0.1519, 0.6723], ["O", 0.3344, 0.6528, 0.6295], ["O", 0.6243, 0.03, 0.9143], ["O", 0.8409, 0.478, 0.9163], ["Si", 0.2525, 0.5301, 0.833], ["O", 0.415, 0.4061, 0.7004], ["O", 0.4543, 0.1509, 0.8542], ["O", 0.2972, 0.0012, 0.8986], ["O", 0.0238, 0.5243, 0.7199], ["O", 0.4991, 0.3658, 0.8238], ["O", 0.072, 0.2553, 0.8697], ["O", 0.1907, 0.0969, 0.8632], ["O", 0.668, 0.3858, 0.8706], ["Si", 0.3889, 0.5151, 0.8828], ["O", 0.8607, 0.2458, 0.7891], ["O", 0.3602, 0.866, 0.7963], ["O", 0.7919, 0.8148, 0.9696], ["O", 0.3463, 0.3543, 0.8778], ["O", 0.4335, 0.6457, 0.6807], ["O", 0.9905, 0.6499, 0.7639], ["O", 0.1532, 0.1871, 0.9147], ["Si", 0.5873, 0.681, 0.7597], ["O", 0.1616, 0.6054, 0.6727], ["Ti", 0.9432, 0.8277, 0.9526], ["Si", 0.321, 0.8307, 0.829], ["Si", 0.2926, 0.5861, 0.6603], ["O", 0.53, 0.6321, 0.8681], ["O", 0.2142, 0.1553, 0.7284], ["Si", 0.703, 0.2045, 0.7979], ["O", 0.25, 0.7142, 0.7496], ["O", 0.4511, 0.9706, 0.7484], ["O", 0.9229, 0.3442, 0.6761], ["O", 0.5014, 0.0799, 0.6237], ["O", 0.5254, 0.5346, 0.7777], ["O", 0.121, 0.2708, 0.6202], ["O", 0.7169, 0.3502, 0.9635], ["O", 0.2796, 0.1382, 0.6239], ["Si", 0.8257, 0.4866, 0.8823], ["Si", 0.8428, 0.9535, 0.646], ["O", 0.2311, 0.6618, 0.828], ["Si", 0.5137, 0.5748, 0.6964], ["Si", 0.2977, 0.0366, 0.8654], ["O", 0.0528, 0.8382, 0.6707], ["O", 0.1348, 0.8523, 0.9599], ["O", 0.6934, 0.298, 0.8229]]}, "structure_after_r2scan": {"lattice_angstrom": [[9.567, 5.524, 0.0], [-9.567, 5.524, 0.0], [0.0, 0.0, 47.737]], "sites_fractional": [["Ga", 0.0019, 0.5028, 0.586], ["Ga", 0.1695, 0.8368, 0.585], ["Ga", 0.001, 0.0033, 0.5887], ["Ga", 0.1628, 0.3301, 0.5838], ["Ga", 0.333, 0.6674, 0.5908], ["Ga", 0.3298, 0.1628, 0.5864], ["Ga", 0.4939, 0.494, 0.5883], ["Ga", 0.6718, 0.8426, 0.59], ["Ga", 0.5039, 0.0118, 0.5884], ["Ga", 0.6697, 0.3359, 0.5876], ["Ga", 0.8357, 0.6682, 0.5885], ["Ga", 0.8356, 0.1771, 0.5883], ["N", 0.173, 0.6706, 0.5739], ["N", 0.3356, 0.0015, 0.5732], ["N", 0.1652, 0.1634, 0.5724], ["N", 0.3336, 0.5021, 0.5749], ["N", 0.501, 0.8382, 0.5773], ["N", 0.4987, 0.3316, 0.5746], ["N", 0.6641, 0.667, 0.5773], ["N", 0.8365, 0.0085, 0.5749], ["N", 0.6695, 0.172, 0.5733], ["N", 0.8348, 0.5036, 0.5736], ["N", 0.9994, 0.8358, 0.5741], ["N", 0.0008, 0.3379, 0.5729], ["Ga", 0.1683, 0.6671, 0.5333], ["Ga", 0.3342, 0.0004, 0.5328], ["Ga", 0.1659, 0.1649, 0.5325], ["Ga", 0.3339, 0.5013, 0.5336], ["Ga", 0.4999, 0.8342, 0.5349], ["Ga", 0.5, 0.333, 0.5335], ["Ga", 0.6666, 0.667, 0.5346], ["Ga", 0.8343, 0.0018, 0.5341], ["Ga", 0.6672, 0.1674, 0.5332], ["Ga", 0.8335, 0.5006, 0.5332], ["Ga", 0.9995, 0.8339, 0.5335], ["Ga", 0.999, 0.3335, 0.5326], ["N", 0.0, 0.5, 0.5199], ["N", 0.1667, 0.8333, 0.5199], ["N", 0.0, 0.0, 0.5199], ["N", 0.1667, 0.3333, 0.5199], ["N", 0.3333, 0.6667, 0.5199], ["N", 0.3333, 0.1667, 0.5199], ["N", 0.5, 0.5, 0.5199], ["N", 0.6667, 0.8333, 0.5199], ["N", 0.5, 0.0, 0.5199], ["N", 0.6667, 0.3333, 0.5199], ["N", 0.8333, 0.6667, 0.5199], ["N", 0.8333, 0.1667, 0.5199], ["Ga", 0.0, 0.5, 0.4789], ["Ga", 0.1667, 0.8333, 0.4789], ["Ga", 0.0, 0.0, 0.4789], ["Ga", 0.1667, 0.3333, 0.4789], ["Ga", 0.3333, 0.6667, 0.4789], ["Ga", 0.3333, 0.1667, 0.4789], ["Ga", 0.5, 0.5, 0.4789], ["Ga", 0.6667, 0.8333, 0.4789], ["Ga", 0.5, 0.0, 0.4789], ["Ga", 0.6667, 0.3333, 0.4789], ["Ga", 0.8333, 0.6667, 0.4789], ["Ga", 0.8333, 0.1667, 0.4789], ["N", 0.1667, 0.6667, 0.4655], ["N", 0.3333, 1.0, 0.4655], ["N", 0.1667, 0.1667, 0.4655], ["N", 0.3333, 0.5, 0.4655], ["N", 0.5, 0.8333, 0.4655], ["N", 0.5, 0.3333, 0.4655], ["N", 0.6667, 0.6667, 0.4655], ["N", 0.8333, 1.0, 0.4655], ["N", 0.6667, 0.1667, 0.4655], ["N", 0.8333, 0.5, 0.4655], ["N", 0.0, 0.8333, 0.4655], ["N", 1.0, 0.3333, 0.4655], ["Ga", 0.1667, 0.6667, 0.4245], ["Ga", 0.3333, 1.0, 0.4245], ["Ga", 0.1667, 0.1667, 0.4245], ["Ga", 0.3333, 0.5, 0.4245], ["Ga", 0.5, 0.8333, 0.4245], ["Ga", 0.5, 0.3333, 0.4245], ["Ga", 0.6667, 0.6667, 0.4245], ["Ga", 0.8333, 1.0, 0.4245], ["Ga", 0.6667, 0.1667, 0.4245], ["Ga", 0.8333, 0.5, 0.4245], ["Ga", 0.0, 0.8333, 0.4245], ["Ga", 1.0, 0.3333, 0.4245], ["N", 0.0, 0.5, 0.4111], ["N", 0.1667, 0.8333, 0.4111], ["N", 0.0, 0.0, 0.4111], ["N", 0.1667, 0.3333, 0.4111], ["N", 0.3333, 0.6667, 0.4111], ["N", 0.3333, 0.1667, 0.4111], ["N", 0.5, 0.5, 0.4111], ["N", 0.6667, 0.8333, 0.4111], ["N", 0.5, 0.0, 0.4111], ["N", 0.6667, 0.3333, 0.4111], ["N", 0.8333, 0.6667, 0.4111], ["N", 0.8333, 0.1667, 0.4111], ["Ga", 0.0, 0.5, 0.3701], ["Ga", 0.1667, 0.8333, 0.3701], ["Ga", 0.0, 0.0, 0.3701], ["Ga", 0.1667, 0.3333, 0.3701], ["Ga", 0.3333, 0.6667, 0.3701], ["Ga", 0.3333, 0.1667, 0.3701], ["Ga", 0.5, 0.5, 0.3701], ["Ga", 0.6667, 0.8333, 0.3701], ["Ga", 0.5, 0.0, 0.3701], ["Ga", 0.6667, 0.3333, 0.3701], ["Ga", 0.8333, 0.6667, 0.3701], ["Ga", 0.8333, 0.1667, 0.3701], ["N", 0.1667, 0.6667, 0.3567], ["N", 0.3333, 1.0, 0.3567], ["N", 0.1667, 0.1667, 0.3567], ["N", 0.3333, 0.5, 0.3567], ["N", 0.5, 0.8333, 0.3567], ["N", 0.5, 0.3333, 0.3567], ["N", 0.6667, 0.6667, 0.3567], ["N", 0.8333, 1.0, 0.3567], ["N", 0.6667, 0.1667, 0.3567], ["N", 0.8333, 0.5, 0.3567], ["N", 0.0, 0.8333, 0.3567], ["N", 1.0, 0.3333, 0.3567], ["H", 0.3333, 1.0, 0.3354], ["H", 0.1667, 0.1667, 0.3354], ["H", 0.3333, 0.5, 0.3354], ["H", 0.5, 0.8333, 0.3354], ["H", 0.6667, 0.6667, 0.3354], ["H", 0.6667, 0.1667, 0.3354], ["H", 0.8333, 0.5, 0.3354], ["H", 0.0, 0.8333, 0.3354], ["H", 1.0, 0.3333, 0.3354], ["Ga", 0.9979, 0.4972, 0.0034], ["Ga", 0.1641, 0.8326, 0.9991], ["Ga", 0.9986, 0.0039, 0.0016], ["Ga", 0.1639, 0.3312, 0.9998], ["Ga", 0.3278, 0.6598, 0.9994], ["Ga", 0.3367, 0.161, 0.9973], ["Ga", 0.499, 0.5002, 0.9991], ["Ga", 0.6774, 0.8287, 0.999], ["Ga", 0.5091, 0.9975, 0.0012], ["Ga", 0.6672, 0.3302, 0.0009], ["Ga", 0.8267, 0.6591, 0.0018], ["Ga", 0.8288, 0.1635, 0.9986], ["N", 0.1644, 0.6682, 0.0135], ["N", 0.3362, 0.9946, 0.0123], ["N", 0.1723, 0.1676, 0.0123], ["N", 0.331, 0.4955, 0.0131], ["N", 0.5012, 0.8223, 0.0122], ["N", 0.4982, 0.3308, 0.0116], ["N", 0.6632, 0.6589, 0.0149], ["N", 0.832, 0.0008, 0.0141], ["N", 0.6693, 0.1681, 0.0149], ["N", 0.8328, 0.4976, 0.0152], ["N", 0.9974, 0.8324, 0.0129], ["N", 0.9984, 0.3307, 0.0141], ["Ga", 0.1669, 0.6677, 0.0545], ["Ga", 0.3339, 0.9995, 0.0538], ["Ga", 0.1685, 0.1678, 0.0539], ["Ga", 0.3333, 0.4994, 0.054], ["Ga", 0.5004, 0.831, 0.0536], ["Ga", 0.4994, 0.3332, 0.0534], ["Ga", 0.6658, 0.6658, 0.0549], ["Ga", 0.8325, 0.0003, 0.0545], ["Ga", 0.6681, 0.1674, 0.0549], ["Ga", 0.8329, 0.4995, 0.0554], ["Ga", 0.9996, 0.833, 0.0543], ["Ga", 0.9994, 0.332, 0.0545], ["N", 0.0, 0.5, 0.0678], ["N", 0.1667, 0.8333, 0.0678], ["N", 0.0, 0.0, 0.0678], ["N", 0.1667, 0.3333, 0.0678], ["N", 0.3333, 0.6667, 0.0678], ["N", 0.3333, 0.1667, 0.0678], ["N", 0.5, 0.5, 0.0678], ["N", 0.6667, 0.8333, 0.0678], ["N", 0.5, 0.0, 0.0678], ["N", 0.6667, 0.3333, 0.0678], ["N", 0.8333, 0.6667, 0.0678], ["N", 0.8333, 0.1667, 0.0678], ["Ga", 0.0, 0.5, 0.1088], ["Ga", 0.1667, 0.8333, 0.1088], ["Ga", 0.0, 0.0, 0.1088], ["Ga", 0.1667, 0.3333, 0.1088], ["Ga", 0.3333, 0.6667, 0.1088], ["Ga", 0.3333, 0.1667, 0.1088], ["Ga", 0.5, 0.5, 0.1088], ["Ga", 0.6667, 0.8333, 0.1088], ["Ga", 0.5, 0.0, 0.1088], ["Ga", 0.6667, 0.3333, 0.1088], ["Ga", 0.8333, 0.6667, 0.1088], ["Ga", 0.8333, 0.1667, 0.1088], ["N", 0.1667, 0.6667, 0.1222], ["N", 0.3333, 1.0, 0.1222], ["N", 0.1667, 0.1667, 0.1222], ["N", 0.3333, 0.5, 0.1222], ["N", 0.5, 0.8333, 0.1222], ["N", 0.5, 0.3333, 0.1222], ["N", 0.6667, 0.6667, 0.1222], ["N", 0.8333, 1.0, 0.1222], ["N", 0.6667, 0.1667, 0.1222], ["N", 0.8333, 0.5, 0.1222], ["N", 0.0, 0.8333, 0.1222], ["N", 1.0, 0.3333, 0.1222], ["Ga", 0.1667, 0.6667, 0.1632], ["Ga", 0.3333, 1.0, 0.1632], ["Ga", 0.1667, 0.1667, 0.1632], ["Ga", 0.3333, 0.5, 0.1632], ["Ga", 0.5, 0.8333, 0.1632], ["Ga", 0.5, 0.3333, 0.1632], ["Ga", 0.6667, 0.6667, 0.1632], ["Ga", 0.8333, 1.0, 0.1632], ["Ga", 0.6667, 0.1667, 0.1632], ["Ga", 0.8333, 0.5, 0.1632], ["Ga", 0.0, 0.8333, 0.1632], ["Ga", 1.0, 0.3333, 0.1632], ["N", 0.0, 0.5, 0.1766], ["N", 0.1667, 0.8333, 0.1766], ["N", 0.0, 0.0, 0.1766], ["N", 0.1667, 0.3333, 0.1766], ["N", 0.3333, 0.6667, 0.1766], ["N", 0.3333, 0.1667, 0.1766], ["N", 0.5, 0.5, 0.1766], ["N", 0.6667, 0.8333, 0.1766], ["N", 0.5, 0.0, 0.1766], ["N", 0.6667, 0.3333, 0.1766], ["N", 0.8333, 0.6667, 0.1766], ["N", 0.8333, 0.1667, 0.1766], ["Ga", 0.0, 0.5, 0.2176], ["Ga", 0.1667, 0.8333, 0.2176], ["Ga", 0.0, 0.0, 0.2176], ["Ga", 0.1667, 0.3333, 0.2176], ["Ga", 0.3333, 0.6667, 0.2176], ["Ga", 0.3333, 0.1667, 0.2176], ["Ga", 0.5, 0.5, 0.2176], ["Ga", 0.6667, 0.8333, 0.2176], ["Ga", 0.5, 0.0, 0.2176], ["Ga", 0.6667, 0.3333, 0.2176], ["Ga", 0.8333, 0.6667, 0.2176], ["Ga", 0.8333, 0.1667, 0.2176], ["N", 0.1667, 0.6667, 0.231], ["N", 0.3333, 1.0, 0.231], ["N", 0.1667, 0.1667, 0.231], ["N", 0.3333, 0.5, 0.231], ["N", 0.5, 0.8333, 0.231], ["N", 0.5, 0.3333, 0.231], ["N", 0.6667, 0.6667, 0.231], ["N", 0.8333, 1.0, 0.231], ["N", 0.6667, 0.1667, 0.231], ["N", 0.8333, 0.5, 0.231], ["N", 0.0, 0.8333, 0.231], ["N", 1.0, 0.3333, 0.231], ["H", 0.3333, 1.0, 0.2524], ["H", 0.1667, 0.1667, 0.2524], ["H", 0.3333, 0.5, 0.2524], ["H", 0.5, 0.8333, 0.2524], ["H", 0.6667, 0.6667, 0.2524], ["H", 0.6667, 0.1667, 0.2524], ["H", 0.8333, 0.5, 0.2524], ["H", 0.0, 0.8333, 0.2524], ["H", 1.0, 0.3333, 0.2524], ["O", 0.3239, 0.1256, 0.7725], ["O", 0.3769, 0.8889, 0.9404], ["O", 0.3494, 0.1262, 0.9594], ["Ti", 0.2573, 0.2926, 0.6436], ["Ti", 0.9916, 0.1368, 0.9393], ["Si", 0.5413, 0.6376, 0.9358], ["Si", 0.7609, 0.079, 0.8977], ["O", 0.8636, 0.6255, 0.9626], ["O", 0.8951, 0.7565, 0.7209], ["O", 0.6564, 0.5913, 0.6783], ["Ti", 0.9219, 0.7799, 0.7578], ["Si", 0.5645, 0.3079, 0.843], ["O", 0.0565, 0.9573, 0.7636], ["Si", 0.1809, 0.2234, 0.8822], ["O", 0.5764, 0.6619, 0.7265], ["O", 0.4508, 0.4366, 0.6283], ["O", 0.6558, 0.6291, 0.8255], ["Si", 0.5196, 0.1277, 0.6552], ["Si", 0.5064, 0.5157, 0.8112], ["O", 0.4584, 0.1925, 0.7247], ["O", 0.1229, 0.2133, 0.7797], ["O", 0.2496, 0.5313, 0.8683], ["O", 0.0867, 0.468, 0.7676], ["O", 0.8577, 0.0249, 0.9124], ["O", 0.2327, 0.9082, 0.8438], ["Ti", 0.343, 0.234, 0.7047], ["O", 0.5214, 0.5389, 0.9617], ["O", 0.8545, 0.2467, 0.903], ["O", 0.1123, 0.4708, 0.9165], ["O", 0.5058, 0.7778, 0.7668], ["O", 0.5119, 0.2705, 0.6657], ["O", 0.9883, 0.4795, 0.9617], ["Si", 0.0113, 0.5099, 0.6867], ["O", 0.6654, 0.1526, 0.6683], ["Si", 0.1786, 0.122, 0.7628], ["Si", 0.8262, 0.2153, 0.6564], ["O", 0.0312, 0.0236, 0.9621], ["O", 0.8473, 0.6429, 0.8782], ["O", 0.9277, 0.46, 0.867], ["O", 0.9866, 0.9875, 0.6277], ["O", 0.723, 0.0583, 0.8644], ["O", 0.2464, 0.4247, 0.6643], ["Si", 0.6145, 0.9708, 0.8397], ["Si", 0.8403, 0.476, 0.9497], ["O", 0.5994, 0.2149, 0.7725], ["Si", 0.3906, 0.8307, 0.7662], ["O", 0.9459, 0.8374, 0.9151], ["O", 0.3772, 0.5405, 0.8202], ["O", 0.2639, 0.6167, 0.9631], ["Si", 0.5379, 0.9229, 0.9412], ["Ti", 0.0127, 0.3767, 0.8855], ["Si", 0.1376, 0.4809, 0.9495], ["O", 0.6445, 0.8499, 0.8292], ["O", 0.025, 0.548, 0.6231], ["O", 0.1724, 0.8491, 0.6242], ["O", 0.8315, 0.863, 0.673], ["O", 0.6028, 0.0173, 0.9685], ["O", 0.7534, 0.765, 0.7678], ["O", 0.8737, 0.1007, 0.6612], ["O", 0.8328, 0.2447, 0.6233], ["Ti", 0.596, 0.4412, 0.6492], ["Ti", 0.874, 0.7373, 0.6841], ["O", 0.8795, 0.1615, 0.9623], ["O", 0.677, 0.6671, 0.9166], ["Si", 0.8097, 0.7448, 0.8955], ["O", 0.919, 0.5811, 0.6755], ["O", 0.8692, 0.685, 0.6274], ["O", 0.781, 0.8227, 0.8698], ["Ti", 0.0364, 0.3179, 0.7887], ["O", 0.1044, 0.3976, 0.8222], ["Si", 0.6538, 0.7358, 0.8482], ["Ti", 0.2088, 0.9939, 0.6516], ["Ti", 0.0197, 0.6833, 0.6408], ["Si", 0.4542, 0.1261, 0.7552], ["O", 0.7074, 0.884, 0.6272], ["O", 0.6852, 0.4084, 0.6238], ["O", 0.5534, 0.7849, 0.9456], ["O", 0.4028, 0.5616, 0.9159], ["O", 0.4521, 0.8892, 0.8494], ["O", 0.1409, 0.3424, 0.9607], ["Si", 0.086, 0.5962, 0.7508], ["Ti", 0.2813, 0.9799, 0.9367], ["O", 0.6275, 0.0591, 0.8122], ["O", 0.3665, 0.0097, 0.6678], ["O", 0.2205, 0.1546, 0.6734], ["O", 0.3368, 0.6521, 0.6293], ["O", 0.6099, 0.0039, 0.9126], ["O", 0.829, 0.4736, 0.9164], ["Si", 0.2406, 0.5349, 0.8338], ["O", 0.4257, 0.4209, 0.7013], ["O", 0.4453, 0.1554, 0.8536], ["O", 0.2907, 0.0053, 0.8982], ["O", 0.0264, 0.5307, 0.7201], ["O", 0.4842, 0.3701, 0.8238], ["O", 0.0624, 0.2569, 0.8701], ["O", 0.1845, 0.1039, 0.8631], ["O", 0.6527, 0.3898, 0.8709], ["Si", 0.3807, 0.5235, 0.8833], ["O", 0.8494, 0.252, 0.7896], ["O", 0.3564, 0.8685, 0.7971], ["O", 0.7896, 0.812, 0.9697], ["O", 0.3383, 0.3623, 0.8785], ["O", 0.4431, 0.6561, 0.6801], ["O", 0.9907, 0.6575, 0.764], ["O", 0.147, 0.1897, 0.9149], ["Si", 0.5873, 0.6906, 0.76], ["O", 0.169, 0.6073, 0.6732], ["Ti", 0.9397, 0.8252, 0.9523], ["Si", 0.3143, 0.8356, 0.8297], ["Si", 0.2996, 0.5892, 0.6603], ["O", 0.5199, 0.6401, 0.8679], ["O", 0.2083, 0.1803, 0.7307], ["Si", 0.6922, 0.212, 0.7985], ["O", 0.2496, 0.7156, 0.7505], ["O", 0.4414, 0.9752, 0.7494], ["O", 0.9291, 0.3504, 0.6761], ["O", 0.5156, 0.0977, 0.6223], ["O", 0.5163, 0.5422, 0.7776], ["O", 0.1318, 0.28, 0.6207], ["O", 0.709, 0.3477, 0.9637], ["O", 0.2852, 0.1418, 0.6243], ["Si", 0.8115, 0.4848, 0.8825], ["Si", 0.8486, 0.9594, 0.6457], ["O", 0.2202, 0.6672, 0.8291], ["Si", 0.5241, 0.5885, 0.6965], ["Si", 0.29, 0.042, 0.8652], ["O", 0.0612, 0.8436, 0.6708], ["O", 0.1285, 0.8489, 0.9601], ["O", 0.6836, 0.3092, 0.8228]]}, "definitions": "The barrier for holes is the channel's valence edge less the insulator's, and that for electrons is the insulator's conduction edge less the channel's. By our own rule, the glass's valence edge passes over one filled level for every 20 anions, which in oxides usually puts it 0.2 to 0.7 eV under the highest, and with nitrogen can put it further. Its conduction edge passes over up to as many empty levels that are spread over fewer than ten atoms.", "run_times": ["r²SCAN and HSE06 on the channel's crystal (4 atoms): 11 s on 16 vCPUs (Intel Xeon).", "melt, quench and vibrations of the glass with PET-MAD, 6 runs (111 atoms): 951 to 2,157 s each on 4 vCPUs (AMD EPYC, Intel Xeon).", "r²SCAN relaxation of the glass in the DFT code, 6 runs (111 atoms): 108 to 285 s each on 16 vCPUs (AMD EPYC).", "levels of the glass in the DFT code, once with HSE06 and twice with dielectric-dependent PBE0, 6 runs (111 atoms): 272 to 908 s each on 16 vCPUs (AMD EPYC, Intel Xeon).", "melt and quench of the insulator on the channel with PET-MAD, 10 runs (297 atoms): 1,196 to 1,668 s each on 16 vCPUs (AMD EPYC).", "r²SCAN relaxation of the stack in the DFT code, 10 runs (387 atoms): 305 to 554 s each on 16 vCPUs (AMD EPYC)."]}